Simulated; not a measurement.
{"formula": "C14H14N4O2", "space_group": "P-1", "property": "relaxed structure and formation energy", "method": {"name": "r²SCAN+rVV10", "program": "dft", "known_error": "On molecular and organic crystals with hydrogen in our tests, none with a Hubbard U, it put 14 formation energies 0.1 eV per atom below their measured enthalpies, and made volumes 5% too small, on average. Its competing phases and elements may have used any of our builds. Put on one zero, their energies agreed within 0.13 meV per atom in nine of ten, but about one magnetic run in fifty ended in another state."}, "notes": ["The hull is built from a list of measured and predicted phases of these elements, in the same method. Most of those were relaxed by a learned potential and then loosely by DFT, which in a few left the potential's cell as it was.", "The formation energy leaves out zero-point energy, which matters with so much hydrogen.", "The cohesive energy is relative to free atoms, and not to free molecules.", "An organic compound can lie far above the hull and still keep, since its bonds change only over high barriers.", "The groups are judged by their atoms' distances, and leave out bonds to metals.", "A label such as C1 counts that element's sites, in the structure's order.", "The formation energy is relative to graphite, H₂ molecules, O₂ molecules and N₂ molecules.", "Our list of phases has no other structure of this formula, so none was compared.", "In a crystal of molecules, the gap in r²SCAN+rVV10 was typically 35 to 45% narrower than by G₀W₀ in our tests."], "values": {"formation_energy_eV_per_atom": -0.143, "energy_above_hull_meV_per_atom": 200, "cohesive_energy_eV_per_atom": 5.01, "band_gap_eV": 4.0, "gap_is_direct": false, "least_direct_gap_eV": 4.01, "density_g_per_cm3": 1.49, "volume_Å3_per_atom": 8.88, "magnetic_order": "none", "covalent_groups_of_non_metals_per_formula_unit": {"C14H14N4O2": 1}, "dimensions_of_bonding": 0, "is_polar": false, "nearest_neighbours_Å": {"C–H": 1.08, "C–O": 1.22, "C–N": 1.32, "C–C": 1.39}, "neighbours": {"C1": "1 O at 1.22 Å and 2 N at 1.39 Å", "C2": "2 N at 1.35 and 1.37 Å and 1 C at 1.39 Å", "C3 and C6": "3 H at 1.09 Å and 1 N at 1.45 to 1.46 Å", "C4 and C10": "3 C at 1.39 to 1.50 Å", "C5": "2 H at 1.09 Å (109° apart), 1 N at 1.47 Å and 1 C at 1.50 Å (N–C–C 112°)", "C7": "1 O at 1.23 Å, 1 N at 1.41 Å and 1 C at 1.43 Å", "C8": "1 H at 1.08 Å, 1 N at 1.32 Å and 1 C at 1.41 Å (N–C–C 111°)", "C9, C11, C12, C13 and C14": "1 H at 1.08 to 1.09 Å and 2 C at 1.39 Å (C–C–C 120 to 121°)", "H1, H2, H3, H4, H5, H6, H7, H8, H9, H10, H11, H12, H13 and H14": "1 C at 1.08 to 1.09 Å", "O1 and O2": "1 C at 1.22 to 1.23 Å", "N1": "2 C at 1.35 and 1.45 Å and 1 N at 1.37 Å", "N2 and N3": "3 C at 1.37 to 1.47 Å", "N4": "1 C at 1.32 Å and 1 N at 1.37 Å (C–N–N 106°)"}, "lowest_mixture_of_other_formulas": [{"formula": "C", "share_of_atoms": 0.397}, {"formula": "NH3", "space_group": "P2_13", "share_of_atoms": 0.235, "formation_energy_eV_per_atom": -0.365, "structure_is_from": "the Materials Project"}, {"formula": "NH3·H2O", "space_group": "Pbca", "share_of_atoms": 0.206, "formation_energy_eV_per_atom": -0.675}, {"formula": "NH4CH2O2N", "space_group": "Ibam", "share_of_atoms": 0.162, "formation_energy_eV_per_atom": -0.731, "structure_is_from": "the Materials Project"}], "energy_above_that_mixture_meV_per_atom": 200}, "structure": {"cell": {"a": 7.417, "b": 8.366, "c": 10.106, "alpha": 76.84, "beta": 89.38, "gamma": 81.74}, "sites": [["C", "2i", -0.0017, 0.172, 0.1326], ["C", "2i", 0.04, 0.3233, 0.9077], ["C", "2i", 0.1046, 0.6533, 0.3248], ["C", "2i", 0.1845, 0.391, 0.9493], ["C", "2i", 0.1896, 0.1944, 0.3184], ["C", "2i", 0.2221, 0.8352, 0.0435], ["C", "2i", 0.2392, 0.3568, 0.0891], ["C", "2i", 0.241, 0.4934, 0.8302], ["C", "2i", 0.2901, 0.9181, 0.4772], ["C", "2i", 0.3119, 0.0303, 0.3552], ["C", "2i", 0.4044, 0.7671, 0.5117], ["C", "2i", 0.4524, 0.991, 0.2701], ["C", "2i", 0.4336, 0.1597, 0.6956], ["C", "2i", 0.4584, 0.2732, 0.5751], ["H", "2i", 0.0834, 0.5732, 0.4229], ["H", "2i", 0.0712, 0.7824, 0.3313], ["H", "2i", 0.0646, 0.1916, 0.3758], ["H", "2i", 0.1848, 0.949, 0.5464], ["H", "2i", 0.2009, 0.8828, 0.1346], ["H", "2i", 0.2463, 0.6273, 0.2971], ["H", "2i", 0.2597, 0.2924, 0.3388], ["H", "2i", 0.2547, 0.9327, 0.9598], ["H", "2i", 0.3325, 0.7306, 0.0615], ["H", "2i", 0.3515, 0.5663, 0.8202], ["H", "2i", 0.3243, 0.1875, 0.7624], ["H", "2i", 0.3854, 0.6803, 0.6063], ["H", "2i", 0.3705, 0.3916, 0.5498], ["H", "2i", 0.4742, 0.0799, 0.177], ["O", "2i", 0.0768, 0.9276, 0.7859], ["O", "2i", 0.3583, 0.4165, 0.1366], ["N", "2i", 0.0164, 0.3841, 0.7726], ["N", "2i", 0.0547, 0.7822, 0.0043], ["N", "2i", 0.1405, 0.2433, 0.1732], ["N", "2i", 0.1408, 0.489, 0.7243]], "relaxed_in": "r²SCAN+rVV10", "before_relaxation": {"source": "a measured one from the Crystallography Open Database", "space_group": "P-1", "cell": {"a": 7.476, "b": 8.923, "c": 10.155, "alpha": 76.68, "beta": 89.08, "gamma": 80.66}, "sites": [["C", "2i", 0.0018, 0.1808, 0.1314], ["C", "2i", 0.0452, 0.3272, 0.9099], ["C", "2i", 0.0948, 0.6461, 0.3239], ["C", "2i", 0.1868, 0.3868, 0.9533], ["C", "2i", 0.1934, 0.1894, 0.3186], ["C", "2i", 0.2185, 0.8168, 0.0437], ["C", "2i", 0.2426, 0.3482, 0.0922], ["C", "2i", 0.2439, 0.4833, 0.8361], ["C", "2i", 0.2802, 0.9252, 0.4739], ["C", "2i", 0.3071, 0.0294, 0.3548], ["C", "2i", 0.3881, 0.7788, 0.5076], ["C", "2i", 0.4449, 0.9849, 0.2724], ["C", "2i", 0.4485, 0.1602, 0.6935], ["C", "2i", 0.4781, 0.2637, 0.5761], ["H", "2i", 0.0629, 0.5954, 0.4131], ["H", "2i", 0.0809, 0.7566, 0.3165], ["H", "2i", 0.0833, 0.1883, 0.3704], ["H", "2i", 0.1897, 0.9529, 0.5318], ["H", "2i", 0.1947, 0.8674, 0.1174], ["H", "2i", 0.2186, 0.6069, 0.3078], ["H", "2i", 0.2597, 0.2636, 0.3442], ["H", "2i", 0.2615, 0.8872, 0.9682], ["H", "2i", 0.3088, 0.7254, 0.0715], ["H", "2i", 0.3378, 0.5404, 0.8344], ["H", "2i", 0.3564, 0.1877, 0.7502], ["H", "2i", 0.3689, 0.7092, 0.588], ["H", "2i", 0.4076, 0.3623, 0.5536], ["H", "2i", 0.466, 0.0543, 0.1924], ["O", "2i", 0.0745, 0.9109, 0.7892], ["O", "2i", 0.3617, 0.3987, 0.1412], ["N", "2i", 0.0233, 0.3852, 0.7758], ["N", "2i", 0.051, 0.7714, 0.0038], ["N", "2i", 0.145, 0.2415, 0.1741], ["N", "2i", 0.1477, 0.4827, 0.7291]]}}, "measured": ["Measured at an unlisted temperature: a = 7.476 Å, b = 8.923 Å, c = 10.155 Å, α = 76.68°, β = 89.08° and γ = 80.66° (Avasthi et al., Acta Crystallographica C, 2002; COD 2012758). The relaxed volume is 7.1% smaller. In the measured cell, the relaxed fractional coordinates put every atom but H within 0.17 Å of its measured place, and every H within 0.39 Å. A measured place of H is often rough, above all where it was found with X-rays, which hardly see H and put it too near the atom that it is bonded to."], "notes_on_the_results": {"notes": ["DFT reaches this structure both by itself and after a learned potential has taken the relaxation's first steps. No distortion of lower symmetry was looked for, except any that an order of spins or orbitals brings, so the crystal may be unstable against one.", "Its volume ends 7% smaller and its cell's b ends 6% shorter than in the measured structure from which it began. The calculation leaves out thermal and zero-point expansion.", "The strongest bonds, judged by their lengths, form separate C₁₄H₁₄O₂N₄ groups, and the shortest contact between those is H–H at 2.18 Å. Between atoms other than H it is C–C at 3.15 Å.", "No moments survive from a start with parallel spins.", "The band gap is indirect, from the zone-boundary point k = (0.5, 0, −0.5) to the zone-boundary point k = (0, 0.5, 0). The least direct gap lies at the zone-boundary point k = (0, 0.5, 0). Here k is in the reciprocal axes of the conventional cell."]}, "run_times": {"relaxation_and_ground_state": ["The learned potential PET-MAD, first guess at the structure, which DFT may not use (68 atoms): 50 s on 4 vCPUs (Intel Xeon).", "r²SCAN+rVV10 single point, 2 runs (68 atoms, 18 k-points, spin-polarised): 8 to 10 s each on 16 vCPUs (AMD EPYC).", "r²SCAN+rVV10 relaxation, 5 runs (68 atoms): from 8 s (18 k-points, 2 steps) to 74 s (72 k-points, 2 steps) on 16 vCPUs, summing to 3.0 min.", "r²SCAN+rVV10 single point with band energies, 2 runs (68 atoms, 18 k-points): 16 s (bands at 79 k-points) and 19 s (bands at 37 k-points) on 16 vCPUs.", "Together these used 66 vCPU-minutes."]}}